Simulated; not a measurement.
{"formula": "Sr2NpN3", "space_group": "Cmc2_1", "property": "refractive index and optical absorption", "method": {"name": "r²SCAN by independent particles, moved to HSE06's gap, without excitons, local fields, phonons or spin–orbit coupling", "program": "dft", "known_error": "We have no test on magnets, and in our tests on 54 other crystals with direct gaps over 1.2 eV, it missed the refractive index measured below the gap by 3% on average."}, "notes": ["Spin–orbit coupling, which is left out, splits a partly filled f shell, and may change the gap and this spectrum markedly.", "The onsets share the error of HSE06's gap. We have no test on such magnets, and in our tests on four magnetic dioxides of actinides HSE06 missed the measured gap by 0.3 eV on average.", "The remaining notes are on the crystal's structure and ground state.", "A partly filled 5f shell has several states in r²SCAN, and a calculation can end in one that is up to 0.1 eV per atom above the lowest, with another gap and another ranking of the magnetic orders.", "The ground state's moments on neptunium are the spins alone, without the orbital moments that spin–orbit coupling brings. The real moments on neptunium, and their order, may be quite different, or they may vanish.", "r²SCAN puts the filled 5f levels of neptunium too high and the empty ones too low, so the real gap may be much wider than r²SCAN's.", "With spin–orbit coupling a gap in r²SCAN is usually too narrow, so it needn't be nearer the real one than the gap without.", "r²SCAN can choose the wrong magnetic order, or give one to a crystal that really has none."], "caution": "Some of these results are doubtful; see the notes after them.", "structure": {"cell": {"a": 14.684, "b": 5.353, "c": 5.333}, "sites": [["Sr", "8b", 0.1641, 0.2517, 0], ["Np", "4a", 0, 0.2315, 0.4937], ["N", "4a", 0, 0.1882, 0.0678], ["N", "8b", 0.1388, 0.2511, 0.4989]], "relaxed_in": "r²SCAN", "starting_structure": "a calculated one from the Open Quantum Materials Database"}, "values": {"refractive_index_at_long_wavelengths": 2.51, "electronic_permittivity": 6.29, "refractive_index_at_589_nm": 2.92, "refractive_index_at_589_nm_by_polarisation": {"along a": 2.79, "along b": 3.35, "along c": 2.69}, "birefringence_at_long_wavelengths": 0.263, "birefringence_at_589_nm": 0.659, "abbe_number": null, "onset_of_direct_absorption_at_1_per_μm_eV": 2.04, "onset_above_band_gap_eV": 0.0, "onset_of_direct_absorption_at_10_per_μm_eV": 2.06, "direct_absorption_at_589_nm_per_μm": 13, "efficiency_of_an_ideal_solar_cell_0.5_μm_thick_by_direct_absorption_percent": 21.9}, "ground_state": {"method": "r²SCAN", "program": "dft", "energy_above_hull_meV_per_atom": 26, "magnetic_order": "antiferromagnetic", "kind_of_order_is_decided_in_this_method": false}, "notes_on_the_results": {"notes": ["Every transition is moved up by 1.19 eV, which makes the least direct gap 2.04 eV, as in HSE06. That is also its band gap.", "The transition across r²SCAN's least direct gap is weak: its Kane energy 2|p|²/m is 0.52 eV, as a mean over polarisations (0.00 along a, 1.2 along b and 0.32 along c). The first transition at that point whose mean Kane energy is 1 eV or more lies 3.04 eV higher. But absorption is strong just above that gap, so the transition across the least direct gap doesn't describe the edge.", "Some polarisation reaches 1 per μm at 2.04 eV, and at 2.71 eV all of them do, a spread of 0.66 eV. By axis, it is first reached at 2.71 eV along a, 2.04 eV along b and 2.04 eV along c.", "Up to 9 eV, the mean ε₂, smoothed by 0.1 eV, has peaks of 2.7 at 2.2 eV and 8.4 at 5.9 eV.", "Light of 589 nm lies above the direct gap, so the index there is the real part of a complex one, which we haven't tested and which can change fast with the wavelength. The mean index doesn't rise from 656 nm to 486, where it is 2.83 and 2.62, so it has no Abbe number.", "Sunlight (AM1.5G) offers 13.6 mA/cm² above the band gap of 2.04 eV, of which a film 500 nm thick on a mirror, with no reflection at its front, absorbs 13.6. With only the radiative loss of a perfect absorber with that gap, a film's efficiency would be 21.9%. That is as uncertain as the absorption near the edge.", "The shift exceeds the gap that it corrects, so the strength of the absorption near the edge is uncertain. Where that absorption is strong, the index is uncertain too, even at long wavelengths. In a magnet one shift for all transitions is crude, and those within an ion's own shell, which colour many such crystals, are missing. With Np, spin–orbit coupling could lower the edge by anything from almost nothing to about 1.2 eV, and no value from this spectrum is corrected for that. If p, d or f levels of Np form a band edge, spin–orbit coupling mixes them, which can brighten a weak or forbidden transition, though not one that parity forbids, and can shrink the spread between polarisations. r²SCAN misplaces the f levels of Np, so the transitions from or to them are unreliable.", "The remaining notes are on the crystal's structure and ground state.", "The crystal lies 26 meV per atom above another structure of this formula, one built by analogy with a form of Sr₂PaN₃, in space group C2/c.", "The magnetic order is undecided, since the lowest states are too close to rank with confidence."]}, "run_times": {"this_property": ["HSE06 single point with band energies, 2 runs (24 atoms, 18 k-points, bands at 8 k-points, spin-polarised): 14 to 21 min each on 16 vCPUs (Intel Xeon).", "PBEsol+U single point, 2 runs (24 atoms, 9 k-points, spin-polarised): 20 to 38 s each on 4 vCPUs (AMD EPYC).", "PBEsol+U search for the lowest filling of the orbitals (24 atoms, 9 k-points, spin-polarised, light settings): 2.2 min on 4 vCPUs (AMD EPYC).", "r²SCAN single point with independent-particle optics, 2 runs (24 atoms, 100 k-points, spin-polarised): 2.4 min (1 k-point for the optics, 121 empty bands) and 35 min (172 empty bands, k·p interpolation between the k-points) on 16 vCPUs (Intel Xeon).", "Together these used 19 vCPU-hours."]}}